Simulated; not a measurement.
{"formula": "NaPuSeS", "space_group": "R3m", "property": "magnetic ordering temperature, exchange couplings and magnons", "method": {"name": "r²SCAN fit to collinear orders' energies, with a classical Monte Carlo", "program": "The DFT code and UppASD 6.0.2", "known_error": "Our tests had too few crystals with such spins to give its error."}, "notes": ["These values belong to the calculated collinear order, which may well not be the real one, and another order would have others.", "The couplings are from the energies of collinear orders, with the relaxed crystal held. 16 runs were made, in cells of up to 16 atoms. The k-meshes have 48 to 98 points. The order's distortion, which is averaged out of the structure, is left out of these runs too. It lowers the calculated order, so the model can understate that order's stability and its ordering temperature.", "The Curie–Weiss temperature is much rougher than an ordering temperature, and can have the wrong sign where couplings compete.", "With the same couplings, quantum spins S would have mean-field and Curie–Weiss temperatures (S + 1)/S times as large as these classical ones.", "The remaining notes are on the crystal's structure and ground state.", "A partly filled 5f shell has several states in r²SCAN, and a calculation can end in one that is up to 0.1 eV per atom above the lowest, with another gap and another ranking of the magnetic orders.", "r²SCAN puts the filled 5f levels of plutonium too high and the empty ones too low, so the real gap may be much wider than r²SCAN's.", "r²SCAN can choose the wrong magnetic order, or give one to a crystal that really has none."], "caution": "Some of these results are doubtful; see the notes after them.", "structure": {"cell": {"a": 4.175, "c": 20.186}, "sites": [["Na", "3a", 0, 0, 0], ["Pu", "3a", 0, 0, 0.4943], ["Se", "3a", 0, 0, 0.2433], ["S", "3a", 0, 0, 0.7551]], "relaxed_in": "r²SCAN", "starting_structure": "a calculated one from the Alexandria database"}, "values": {"curie_temperature_K": null}, "ground_state": {"method": "r²SCAN", "program": "dft", "energy_above_hull_meV_per_atom": 3, "magnetic_order": "ferromagnetic", "kind_of_order_is_decided_in_this_method": false}, "notes_on_the_results": {"notes": ["The fit is too poor for any of the figures below to be given as a value. Such a misfit comes from couplings of more than two spins, from orbitals that are filled differently in different orders, or from longer couplings than could be fitted.", "They are fitted to E = −Σ J e·e over pairs of unit vectors, so a positive J favours parallel spins. There are 5 couplings, out to 8.4 Å, which take in those of longer bonds. Of the couplings, 2 are too small to tell from none, and taken as none. The fit misses the energies by 9.3 meV per spin, where those energies span 83 meV per spin. The spins are Pu 5.0 μB, by the orders' net moments. Spin–orbit coupling is left out, and the functional describes the f moments of Pu badly, so what follows may be far from the truth.", "The chief couplings in meV, each with the first atom's number of such neighbours: Pu–Pu +10.2 (6 at 4.18 Å), −5.8 (6 at 7.15 Å), −4.3 (6 at 8.28 Å).", "All of one atom's couplings add up to: Pu +0.98 meV.", "Cooled in UppASD, the model ends in another collinear order, 60 meV per spin below this order. That gain is 99.2% of the cooled state's energy. In that state the Pu–Pu pairs at 7.15 Å that are parallel in this order have a mean cosine of −1.00, and the Pu–Pu pairs at 8.28 Å that are parallel in this order have a mean cosine of −1.00.", "In a classical Monte Carlo (UppASD) the cooled state orders at 389 K, against 470 K in mean field. That state isn't the collinear order that was calculated. The Curie–Weiss temperature is +3.8 K for these classical spins.", "The remaining notes are on the crystal's structure and ground state.", "The ground state's moments on plutonium are the spins alone, without the orbital moments that spin–orbit coupling brings. The real moments on plutonium, and their order, may be quite different, or they may vanish.", "The magnetic order is undecided, since the lowest states are too close to rank with confidence.", "A distortion to a lower symmetry strains the crystal by up to 0.5%, which is averaged out in the structure that is given."]}, "run_times": {"this_property": ["r²SCAN single point, 6 runs (8 atoms, spin-polarised): from 49 s (98 k-points) to 2.9 min (96 k-points) on 4 vCPUs (Intel Xeon), summing to 10 min.", "r²SCAN single point, 10 runs (16 atoms, 48 k-points, spin-polarised): 60 s to 4.0 min each on 16 vCPUs (Intel Xeon), summing to 20 min.", "UppASD, classical Heisenberg Monte Carlo temperature scan with the model's ground state (1 spin and 9 couplings per cell, supercells of some thousands of spins): 46 s on 16 vCPUs (AMD EPYC).", "Together these used 6.2 vCPU-hours."]}}